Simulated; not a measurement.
{"formula": "ZnS", "space_group": "F-43m", "property": "the elastic constants, and the bulk, shear and Young's moduli", "method": {"name": "small strains, starting from the crystal as relaxed in rev-vdW-DF2", "program": "VASP 6.6.1", "run_in": "rev-vdW-DF2", "as_run": ["VASP strained the relaxed crystal, in rev-vdW-DF2."], "in_general": "The cell is strained slightly along each independent direction, its atoms are relaxed, and the elastic constants are read from the stresses, in the ground state's own method and magnetic order. The moduli are Hill's means for a dense polycrystal at 0 K. They say how a perfect crystal gives at first, and nothing of when it yields or breaks. Our DFT code, VASP or ABINIT gives the forces and stresses, and our own scripts fit the constants to them. Outside our DFT code they also relax the atoms, and they correct VASP's stress for its cutoff."}, "notes": ["VASP strained the relaxed crystal, in rev-vdW-DF2."], "values": {"bulk_modulus_in_GPa": 73, "shear_modulus_in_GPa": 33, "Young's_modulus_in_GPa": 86}, "structure": {"cell": {"a": 5.41}, "sites": [["Zn", "4a", 0, 0, 0], ["S", "4c", 0.25, 0.25, 0.25]], "relaxed_in": "rev-vdW-DF2", "starting_structure": "a measured one from the Crystallography Open Database"}, "notes_on_the_results": {"notes": ["Elastic constants in GPa (atoms relaxed under strains of about 1%): C₁₁ = 99.4, C₁₂ = 59.6, C₄₄ = 46.4.", "A polycrystal, by Hill's mean: bulk modulus 72.8 GPa, shear modulus 33.0 GPa, Young's modulus 86.1 GPa, Poisson's ratio 0.30."]}, "run_times": {"this_calculation": ["The learned potential PET-OMat, finite-difference Hessian to precondition DFT's relaxation, 2 runs (2 atoms): 7 s each on 4 vCPUs (Intel Xeon).", "VASP, rev-vdW-DF2 relaxation in a fixed cell for the elastic constants, 2 runs (2 atoms, 432 k-points, 2 steps): 32 s to 2.0 min each on 16 vCPUs (AMD EPYC).", "Together these used 42 vCPU-minutes."]}}